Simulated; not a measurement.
{"formula": "MnAlTe4", "space_group": "P2/m", "property": "orbital make-up of the electronic states", "method": {"name": "r²SCAN+rVV10, with Löwdin's projections of the states", "program": "our DFT code", "known_error": "In our tests on 61 crystals, our DFT code and VASP agreed within 0.05 eV on a centre and 1 point on a share nine times in ten, but another choice of orbitals often changes a share by 10 to 60% of itself, and typically moves a centre by 0.1 eV, or by 0.3 for an early metal's d and 0.7 for a metal's p."}, "notes": ["Our DFT code projects the states on free atoms' orbitals, made orthogonal by Löwdin's method, and our own script averages over energy, so counts and shares are approximate.", "A shell's centre is the mean energy of the middle 80% of its filled states, over all its element's atoms, and its marks are the means around their 10% and 90% points. Its count includes its share of the bonds, so a formally empty shell has one too.", "Energies are from the Fermi level, and states are counted down to −12 eV, or −17 for Al 3p, Te 5s and Te 5p. A shell may have gaps between its marks, so its centre is a mean and needn't be a level. Weight in a distant band can pull a mark far out, and the centre too.", "Densities of states are of both spins, and are converged to about 5%, except beside narrow peaks and in dips. Those at the Fermi level are averaged over about 0.1 eV, so beside a steep edge they take in its tail.", "The rest of the states lies in shells that aren't named, such as most elements' outer s, or in no orbital, as between the atoms. Most metals' empty p shells aren't projected on, so their neighbours' counts and shares take in part of that weight.", "These states are calculated without spin–orbit coupling, which would split Te 5p.", "The remaining notes are on the crystal's structure and ground state.", "r²SCAN+rVV10 can give a metal moments that are too large, or that the real one lacks, and can choose the wrong order."], "values": {"filled_shells": {"Mn 3d": {"electrons_per_atom": 5.5, "centre_eV": -3.24, "lower_mark_eV": -4.4, "upper_mark_eV": -1.7}, "Al 3p": {"electrons_per_atom": 2.0, "centre_eV": null, "lower_mark_eV": null, "upper_mark_eV": -1.3}, "Te 5s": {"electrons_per_atom": 1.8, "centre_eV": -10.98, "lower_mark_eV": -12.1, "upper_mark_eV": -6.9}, "Te 5p": {"electrons_per_atom": 4.3, "centre_eV": -2.54, "lower_mark_eV": -5.0, "upper_mark_eV": -0.5}}, "states_at_the_fermi_level_per_eV_per_atom": 0.41, "mean_states_per_eV_per_atom_in_ranges_from_the_fermi_level": {"−1.5 to 0 eV": 0.66, "−0.3 to 0 eV": 0.57, "0 to 0.3 eV": 0.35, "0 to 1.5 eV": 0.43}, "shares_at_the_fermi_level_percent": {"Te 5p": 88, "Mn 3d": 5, "Al 3p": 2, "Te 5s": 1, "the rest": 3}, "states_at_the_fermi_level_per_eV_per_atom_of_its_element": {"Mn 3d": 0.13, "Al 3p": 0.058, "Te 5s": 0.006, "Te 5p": 0.55}}, "structure": {"cell": {"a": 6.638, "b": 3.8, "c": 6.837, "beta": 108.16}, "sites": [["Mn", "1a", 0, 0, 0], ["Al", "1f", 0, 0.5, 0.5], ["Te", "2m", 0.2507, 0, 0.7554], ["Te", "2n", 0.2452, 0.5, 0.238]], "relaxed_in": "r²SCAN+rVV10", "starting_structure": "a calculated one from the Alexandria database"}, "ground_state": {"method": "r²SCAN+rVV10", "program": "our DFT code", "energy_above_hull_meV_per_atom": 82, "magnetic_order": "antiferromagnetic"}, "notes_on_the_results": {"notes": ["Part of Al 3p lies far down, among the s bands, which pull its lower mark down to −11.5 eV, and can pull its centre too, which comes out at −5.62 eV, so neither is given as a value.", "Within 1.5 eV of the Fermi level the density of states, per eV and atom and averaged over about 0.1 eV, is highest (0.78) at the lower end of that range. Within 1.5 eV of the Fermi level it is lowest (0.25) at +0.75 eV."]}, "run_times": {"this_property": ["Our DFT code, r²SCAN+rVV10 single point with density of states (12 atoms, 162 k-points, 1,020-point k-mesh for the density of states, spin-polarised): 65 s on 16 vCPUs (AMD EPYC)."]}}